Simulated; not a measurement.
{"formula": "LaCo2Ge2", "space_group": "I4/mmm", "property": "surface energy and work function", "of": {"face": "(0 0 1)", "termination": "half a plane of La, with Ge at 1.39 Å beneath it as cut"}, "method": {"name": "r²SCAN on a slab", "program": "dft", "known_error": "In our r²SCAN tests on four faces of Fe and Ni, work functions were 0.25 to 1.0 eV too low, and Fe's mean surface energy matched measurement; other magnets' are untested."}, "notes": ["Those differ slightly, which adds to the error of any difference between the runs, and can by itself fail a check.", "The slab was started in the crystal's magnetic order, and no other was tried at the face.", "The surface stress is rough: in our test on one face of a metal, it went from 0.8 to 1.9 N/m with the mesh and the thickness.", "The moments are sizes, for each element's outermost atoms, however deep those lie. Each is within a sphere whose radius is about 0.4 of its atom's shortest bond, so a change in that bond at the face changes the value by that alone.", "The cut leaves half of one plane on each side, and a face that ends in a whole plane can have very different values.", "The slab is bare and stoichiometric. A learned potential (PET-OMat) chose its cut and starting positions, from which r²SCAN relaxed it. A reconstruction may have been missed, and no other thickness was tried.", "The remaining notes are on the crystal's structure and ground state.", "r²SCAN can give a metal moments that are too large, or that the real one lacks, and can choose the wrong order."], "caution": "The crystal's structure or ground state is in some doubt; see the notes after the results.", "values": {"surface_energy_J_per_m2": 1.27, "work_function_eV": 2.03, "tensile_surface_stress_averaged_over_directions_N_per_m": 0.9, "outer_atoms_move_out_from_slab_middle_A": {"La": -0.35}, "moment_within_spheres_of_topmost_atoms_μB": {"Co": 1.38}, "their_moment_within_spheres_in_the_crystal_μB": {"Co": 1.15}}, "structure": {"cell": {"a": 4.141, "c": 10.112}, "sites": [["La", "2a", 0, 0, 0], ["Co", "4d", 0, 0.5, 0.25], ["Ge", "4e", 0, 0, 0.3621]], "relaxed_in": "r²SCAN", "starting_structure": "a calculated one from the Materials Project", "slab": {"atoms": 30, "thickness_A": 15.2, "surface_cell": {"a": 5.93, "b": 5.78, "gamma": 90.0}}}, "ground_state": {"method": "r²SCAN", "program": "dft", "energy_above_hull_meV_per_atom": 0, "magnetic_order": "antiferromagnetic"}, "notes_on_the_results": {"notes": ["The cut breaks 23.3 La–Co (3.27 Å), 23.3 La–Ge (3.21 to 3.28 Å) and 5.8 Ge–Ge (2.79 Å) bonds per nm², for the two new faces together.", "Another cut of this face gives 1.26 J/m², as the mean of its two sides.", "The remaining notes are on the crystal's structure and ground state.", "In its magnetic order, a distortion strains the crystal by up to 1.2%, which is averaged out in the structure that is given."]}, "run_times": {"this_property": ["The learned potential PET-OMat, first guess at the structure, which DFT may not use (10 atoms): 10 s on 4 vCPUs (AMD EPYC).", "The learned potential PET-OMat, screening and relaxations of candidate slabs, 3 runs (at most 96 atoms): from 47 s (1 face) to 3.1 min (12 faces) on 16 vCPUs (AMD EPYC), summing to 5.2 min.", "r²SCAN relaxation in a fixed cell, 4 runs (spin-polarised, cell with vacuum): from 65 s (30 atoms, 49 k-points, 5 steps) to 3.6 min (30 atoms, 35 k-points, 12 steps) on 16 vCPUs (AMD EPYC), summing to 10 min.", "r²SCAN single point, 8 runs (spin-polarised): from 62 s (10 atoms, 1,300 k-points) to 2.7 min (30 atoms, 100 k-points, cell with vacuum) on 16 vCPUs (AMD EPYC), summing to 14 min.", "r²SCAN single point (60 atoms, 35 k-points, spin-polarised, cell with vacuum): 6.2 min on 32 vCPUs (AMD EPYC).", "r²SCAN relaxation in a fixed cell (60 atoms, 20 k-points, spin-polarised, cell with vacuum, 7 steps): 3.5 h on 16 vCPUs (AMD EPYC).", "Together these used 68 vCPU-hours.", "These runs were for 5 cuts of its faces together."]}}